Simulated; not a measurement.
{"formula": "BaCoAuP", "space_group": "P4/nmm", "property": "magnetocrystalline anisotropy and orbital moments", "method": {"name": "r²SCAN with spin–orbit coupling, in the projected form, by second variation, summed by tetrahedra", "program": "dft", "known_error": "On 20 ferromagnetic metals in our tests, given their measured structures and orders, it had the measured easy direction for 16 and the anisotropy constant within a factor of two for 10, but another order can reverse its sign. r²SCAN has no unique form for spins that can tilt. On 60 random magnets with small cells, in the DFT code but with smearing, older PAW data and coarser k-meshes, the spin–orbit part in its multicollinear form, which we trust less, differed from the projected form's by a median of 21%, and had the other sign for 6. In the projected form, second variation came within 10% of self-consistent runs for 56 of the 58 of those that had both."}, "notes": ["With so heavy an element, second variation can be a third off a self-consistent result.", "The anisotropy is for 0 K, and includes the dipolar energy. We haven't tested the orbital moments against measurements.", "The remaining notes are on the crystal's structure and ground state.", "r²SCAN puts the magnetic metals Cr, Fe and Co too low in energy beside many of their compounds, so one that has been made can seem unstable, most of all where that element is among its competing phases.", "r²SCAN can give a metal moments that are too large, or that the real one lacks, and can choose the wrong order."], "caution": "The crystal's structure or ground state is in some doubt; see the notes after the results.", "values": {"anisotropy_constant_MJ_per_m3": -0.095, "anisotropy_energy_meV_per_magnetic_atom": -0.051, "easy_plane_at_right_angles_to": "c", "direction_is_clear_of_the_k_point_error": true, "spin_magnetisation_T": 0.1, "orbital_moments_μB": {"spins along c": {"Co": 0.011}, "spins along a": {"Co": 0.012}}}, "structure": {"origin_choice": 2, "cell": {"a": 3.88, "c": 11.386}, "sites": [["Ba", "2c", 0.25, 0.25, 0.2531], ["Co", "2a", 0.75, 0.25, 0], ["Au", "2b", 0.75, 0.25, 0.5], ["P", "2c", 0.25, 0.25, 0.9052]], "relaxed_in": "r²SCAN", "starting_structure": "a calculated one from the Alexandria database"}, "ground_state": {"method": "r²SCAN", "program": "dft", "energy_above_hull_meV_per_atom": 85, "magnetic_order": "ferromagnetic", "kind_of_order_is_decided_in_this_method": false}, "notes_on_the_results": {"notes": ["Spin–orbit coupling is added to the collinear state by second variation. In r²SCAN the spin moments within atomic spheres are Co 0.68 μB.", "The spins lie in the plane at right angles to c. Along c they cost 0.051 meV per magnetic atom more, so K = −0.095 MJ/m³, to within about 0.031 from the k-points and how they are summed.", "In meV per magnetic atom, the energy along a less that along c is made of −0.054 from spin–orbit coupling in second variation with smearing, +0.009 from removing the smearing and −0.005 from the dipolar fields between the atoms (without a sample's shape). Half the change in each element's spin–orbit energy is Ba +0.015, Co −0.079, Au +0.007, P +0.002. That splits what two elements cause together equally between them, and would add up to the first part if second order were exact.", "Orbital moments are means over a site's atoms, projected on orthogonalised (Löwdin) atomic orbitals, in second variation, and positive where parallel to the atom's spin.", "The anisotropy field 2|K|/M would be 2.48 T, but no field, magnetic hardness or energy product is given as a value where μ₀M is under 0.2 T.", "The dipolar part is summed over the spin density of the run without spin–orbit coupling. It leaves out each atom's field on itself, taking an atom to be all the points that lie nearest to it.", "In its projected form, r²SCAN sees the spin density only along the direction that is being tested, so a tilt of the spins away from that direction has no exchange field.", "The finest k-mesh has 2,304 points. The directions' energies are summed on it by tetrahedra, which have no smearing but converge more slowly with the k-mesh. The density, the spin and orbital moments and the elements' shares have a Gaussian smearing of 0.1 eV. The PAW data and the cutoff, of 561 eV, are the defaults of the DFT code.", "The remaining notes are on the crystal's structure and ground state.", "The magnetic order is undecided, since the lowest states are too close to rank with confidence."]}, "run_times": {"this_property": ["r²SCAN single point (8 atoms, 288 k-points, spin-polarised): 2.1 min on 4 vCPUs (Intel Xeon).", "NumPy and SciPy, dipolar sum over the spin density: 16 s on 4 vCPUs (Intel Xeon).", "r²SCAN single point with force-theorem magnetic anisotropy, continued from the converged state (8 atoms, 288 k-points, 2,304-point k-mesh for the non-self-consistent bands, spin-polarised): 14 min on 4 vCPUs (Intel Xeon).", "Together these used 65 vCPU-minutes."]}}